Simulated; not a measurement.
{"formula": "Cu3NbSe4", "space_group": "P-43m", "property": "an insulator's quasiparticle gap, with spin–orbit coupling", "method": {"name": "G₀W₀ with spin–orbit coupling, starting from the crystal as relaxed in r²SCAN", "program": "dft", "run_in": "G₀W₀ with spin–orbit coupling", "as_run": ["G₀W₀ from r²SCAN, by the DFT code, on the structure that r²SCAN relaxed in the DFT code, with the screening's full dependence on frequency and without phonons. Each band edge is then moved as spin–orbit coupling moves it in r²SCAN."], "by_quantity": ["band gap, least direct gap: G₀W₀ from r²SCAN, plus r²SCAN's shift by spin–orbit coupling"], "in_general": "One step of many-body perturbation theory corrects the band edges, usually r²SCAN's. With elements beyond Ni, each then moves as spin–orbit coupling moves it in r²SCAN. Excitons and phonons are left out. On 23 heavy-atom crystals it missed measured gaps by 0.2 eV on average and 0.9 at worst, mostly too wide. Beyond those, CsF's was 0.8 too narrow. Those tests extrapolated the basis, where this calculation takes the DFT code's correction for it, and their errors needn't hold where compact d or f levels form a band edge. The DFT code calculates the quasiparticle levels, and r²SCAN's with and without the coupling. Our own scripts extrapolate the first in k-points, apply the DFT code's correction for the incomplete basis, interpolate them onto the crystal's denser bands, and add the coupling's effect.", "caveats": ["No parameter was fitted to measurement, but r²SCAN is G₀W₀'s usual start here because it came nearest to measured gaps in tests, which may have included this crystal."]}, "notes": ["G₀W₀ from r²SCAN, by the DFT code, on the structure that r²SCAN relaxed in the DFT code, with the screening's full dependence on frequency and without phonons. Each band edge is then moved as spin–orbit coupling moves it in r²SCAN."], "caution": "Some of these results are doubtful; see the notes after them.", "structure": {"cell": {"a": 5.663}, "sites": [["Cu", "3c", 0, 0.5, 0.5], ["Nb", "1b", 0.5, 0.5, 0.5], ["Se", "4e", 0.2505, 0.2505, 0.2505]], "relaxed_in": "r²SCAN", "starting_structure": "a calculated one from the Materials Project"}, "values": {"band_gap_by_G₀W₀_plus_r²SCAN's_shift_by_spin–orbit_coupling_in_eV": 2.31, "least_direct_gap_by_G₀W₀_plus_r²SCAN's_shift_by_spin–orbit_coupling_in_eV": 2.74, "excess_of_the_least_direct_gap_over_the_band_gap_by_G₀W₀_plus_r²SCAN's_shift_by_spin–orbit_coupling_in_eV": 0.44}, "notes_on_the_results": {"notes": ["Band gap in G₀W₀, with spin–orbit coupling: 2.31 eV, indirect, from R to X. The least direct gap is 2.74 eV, at X. Without the coupling the band gap is 2.32 eV. The steps and the error that follow are of that gap.", "In r²SCAN, G₀W₀'s two edge states lie 1.54 eV apart. With bare exact exchange in place of r²SCAN's exchange and correlation they would lie 9.7 eV apart, so screening takes back 7.3 eV. The quasiparticles' weights Z are 0.72 at the top and 0.74 at the bottom.", "Convergence: 32 k-points, with the screening and the empty bands cut off at 100 eV, give an unconverged 2.20 eV between the final edge states. Extrapolating the mesh, from 16 and 32 points, changes that by 0.00 eV. The DFT code's own correction for the incomplete basis, taken from two further runs on that finer mesh, one without it and one with it and with the program's own choice of bands and screening cutoff, changes those states' separation by +0.12 eV. The numerical error is about ±0.25 eV, mostly from the basis. That error's share from the basis isn't measured for this crystal, but is taken as 40% of the correction, and at least 0.25 eV.", "The compact d levels of Cu converge very slowly with the basis in GW, so where they form a band edge, the gap rests on the DFT code's correction for that basis, and may be off by a few tenths of an eV."], "on_the_method": {"caveats": ["The compact d levels of Cu converge very slowly with the basis in GW, so where they form a band edge, the gap rests on the DFT code's correction for that basis, and may be off by a few tenths of an eV.", "The numerical error is about ±0.25 eV, mostly from the basis. That error's share from the basis isn't measured for this crystal, but is taken as 40% of the correction, and at least 0.25 eV."], "uncertainty_of_the_calculation": {"band gap": "0.25 eV"}}}, "run_times": {"this_calculation": ["G₀W₀@r²SCAN quasiparticle energies with their ground state, 2 runs (8 atoms, 479 bands, 100 eV screening cutoff): 22 s (16 k-points) and 35 s (32 k-points) on 4 vCPUs (AMD EPYC).", "G₀W₀@r²SCAN quasiparticle energies without the basis correction, with their ground state (8 atoms, 32 k-points, 479 bands, 100 eV screening cutoff): 4.1 min on 4 vCPUs (Intel Xeon).", "G₀W₀@r²SCAN quasiparticle energies with the basis correction, with their ground state (8 atoms, 32 k-points, 328 bands, 101 eV screening cutoff): 4.0 min on 4 vCPUs (Intel Xeon).", "r²SCAN single point with band energies (8 atoms, 54 k-points, bands at 3 k-points): 7 s on 4 vCPUs (AMD EPYC).", "r²SCAN+SOC single point with band energies (8 atoms, 54 k-points, with a search for the band edges over many further k-points): 9 s on 16 vCPUs (AMD EPYC).", "Together these used 39 vCPU-minutes."]}}